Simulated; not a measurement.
{"formula": "BaCaCu2Si2", "space_group": "P-3m1", "property": "Bader charges", "method": {"name": "r²SCAN, with Bader's analysis of the density", "program": "our DFT code", "known_error": "In our tests on over 100 crystals, our DFT code's and VASP's mean charges of an element differed by 0.01 e in the median, and by about 0.3 e at most, in perchlorates, where our DFT code's match a calculation with all the electrons."}, "notes": ["A Bader charge is not an oxidation state: in a salt it's usually smaller, and in an alloy it also counts how the atoms share the space.", "Our own script averages the atoms' charges, and gives any maximum of the density on a bond between two like atoms of a non-metal or metalloid to those atoms.", "Electrons between the atoms, as in an electride, count as an atom's unless the density has a maximum there."], "structure": {"cell": {"a": 4.1, "c": 9.254}, "sites": [["Ba", "1a", 0, 0, 0], ["Ca", "1b", 0, 0, 0.5], ["Cu", "2d", "1/3", "2/3", 0.2768], ["Si", "2d", "1/3", "2/3", 0.7293]], "relaxed_in": "r²SCAN", "starting_structure": "a calculated one from the Alexandria database"}, "values": {"mean_charges_e": {"Ba": 1.22, "Ca": 1.42, "Cu": -0.55, "Si": -0.77}, "mean_basin_volumes_Å3": {"Ba": 27.5, "Ca": 14.1, "Cu": 20.2, "Si": 26.4}}, "ground_state": {"method": "r²SCAN", "program": "our DFT code", "energy_above_hull_meV_per_atom": 53, "magnetic_order": "none"}, "run_times": {"this_property": ["Our DFT code, r²SCAN single point with Bader charges (6 atoms, 882 k-points): 20 s on 4 vCPUs (AMD EPYC)."]}}